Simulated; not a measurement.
{"formula": "BaV4O9", "space_group": "P2/c", "property": "lattice thermal conductivity", "of": {"temperature_K": 600}, "method": {"name": "the phonons' Boltzmann equation with three-phonon, four-phonon and isotope scattering but none by spins, and wave-like tunnelling between branches, on forces from r²SCAN+U", "program": "The DFT code, phono3py 4.13 and FourPhonon 1.3, with our own scripts for the force constants", "known_error": "In our test of r²SCAN near 300 K on 7 crystals with such strongly damped phonons, it was typically a factor of 1.4 from the measured value, and mostly too low. None of those was a metal or a magnet, or held hydrogen."}, "notes": ["The conductivity is a mean over directions, for the perfect lattice as it is at 0 K, whether or not that survives to this temperature.", "The force constants were fitted to the forces in 36 randomly displaced supercells, with Born charges found by perturbation theory with PBEsol+U, on the crystal as relaxed in that, with a U of 2.4 eV on V.", "The forces are those of the antiferromagnetic state that was calculated, at 0 K. Heat that the spins carry is left out, and so is their scattering of phonons. That scattering would lower the lattice's part, above all where the spins are disordered. In our test at 300 K, MnF₂, MnO and MnTe, and NiO and Fe₂O₃ with a U, came out at 0.7 to 1.4 times their measured conductivities, but Cr₂O₃ at 3.4 times.", "The strongest bonds set the cubic forces' share, which says little of a loosely held atom.", "The carriers' medians are weighted by the heat that each mode carries, and that of the free path needn't be the product of the other two. These medians follow whichever modes still carry the heat, so more scattering can raise them.", "The carriers' speed along a direction is only its part that way, and the figures that name no direction are of the mean.", "Branches are counted from the lowest at each wavevector.", "The phonons' mesh has 225 wavevectors, and a listed mode's share of the heat is that of all its equivalent wavevectors together. The modes nearest Γ also stand for the longer waves that the mesh misses, so their shares, and those of the lowest frequencies, depend on the mesh.", "Tunnelling between branches is in the conductivity, and is left out of the shares of the heat and of the medians.", "The grains' walls are taken to scatter every phonon. The values by axis within one grain have the bulk crystal's tunnelling.", "An element's sites are numbered in the order in which the structure lists them.", "The heat capacity and the diffusivity too are the vibrations' alone.", "Wavevectors q are in the reciprocal axes of the conventional cell.", "The remaining notes are on the crystal's structure and ground state.", "r²SCAN+U can choose the wrong magnetic order, or give one to a crystal that really has none.", "A U can give moments to a compound with one d electron that really has none, as it does the metal SrVO₃, and VO₂, whose ions really pair."], "caution": "Some of these results are doubtful; see the notes after them.", "values": {"conductivity_W_per_m_K": 2.0, "conductivity_by_axis_W_per_m_K": {"a": 1.4, "b": 2.5, "c": 2.5}, "principal_conductivities_W_per_m_K": [1.1, 2.5, 2.5], "isotopically_pure_conductivity_W_per_m_K": 2.0, "conductivity_in_100_nm_grains_W_per_m_K": 1.8, "conductivity_by_axis_within_one_100_nm_grain_W_per_m_K": {"a": 1.2, "b": 2.3, "c": 2.2}, "frequency_below_which_heat_is_carried_in_100_nm_grains_cm-1": {"50%": 69, "90%": 311}, "percent_of_heat_by_the_lowest_three_branches_in_100_nm_grains": 49, "lattice_thermal_diffusivity_mm2_per_s": 0.65, "isochoric_heat_capacity_MJ_per_m3_K": 3.16, "heat_carriers": {"median_free_path_nm": 8.2, "median_speed_km_per_s": 2.6, "median_lifetime_ps": 3.9, "percent_of_heat_capacity_that_carries_half_the_heat": 0.72}, "heat_carriers_along_the_best_direction": {"median_speed_km_per_s": 2.2, "median_lifetime_ps": 4.6, "percent_of_heat_capacity_that_carries_half_the_heat": 0.37}, "heat_carriers_along_the_worst_direction": {"median_speed_km_per_s": 1.7, "median_lifetime_ps": 7.2, "percent_of_heat_capacity_that_carries_half_the_heat": 0.18}, "frequency_below_which_heat_is_carried_cm-1": {"50%": 56, "90%": 278}, "percent_of_heat_by_frequency_cm-1": {"0 to 50": 44, "50 to 100": 22, "100 to 150": 17, "150 to 200": 3, "200 to 250": 2, "250 to 300": 3, "300 to 350": 1, "350 to 400": 1, "400 to 450": 1, "450 to 500": 1, "over 500": 4}, "percent_of_heat_by_branch": {"1": 20, "2": 20, "3": 17, "4": 1, "5": 1, "6": 1, "7 to 84": 41}, "modes_that_carry_the_most_heat": [{"branch": 3, "at": "q = (0, 0, 1/5)", "equivalent_wavevectors": 2, "frequency_cm-1": 46, "speed_km_per_s": 5.2, "lifetime_ps": 13, "percent_of_heat": 4.4}, {"branch": 2, "at": "q = (0, 0, 1/5)", "equivalent_wavevectors": 2, "frequency_cm-1": 28, "speed_km_per_s": 3.7, "lifetime_ps": 19, "percent_of_heat": 3.3}, {"branch": 2, "at": "q = (0, 1/9, 1/5)", "equivalent_wavevectors": 4, "frequency_cm-1": 40, "speed_km_per_s": 3.3, "lifetime_ps": 12, "percent_of_heat": 2.9}, {"branch": 3, "at": "q = (0, 1/9, 0)", "equivalent_wavevectors": 2, "frequency_cm-1": 49, "speed_km_per_s": 5.5, "lifetime_ps": 7.4, "percent_of_heat": 2.9}, {"branch": 3, "at": "q = (1/5, 0, 0)", "equivalent_wavevectors": 2, "frequency_cm-1": 39, "speed_km_per_s": 3.8, "lifetime_ps": 11, "percent_of_heat": 2.4}, {"branch": 3, "at": "q = (1/5, 0, −1/5)", "equivalent_wavevectors": 2, "frequency_cm-1": 54, "speed_km_per_s": 4.4, "lifetime_ps": 7.5, "percent_of_heat": 2.2}, {"branch": 1, "at": "q = (1/5, 1/9, 0)", "equivalent_wavevectors": 4, "frequency_cm-1": 35, "speed_km_per_s": 2.5, "lifetime_ps": 14, "percent_of_heat": 2.1}, {"branch": 2, "at": "q = (0, 1/9, 0)", "equivalent_wavevectors": 2, "frequency_cm-1": 30, "speed_km_per_s": 3.8, "lifetime_ps": 12, "percent_of_heat": 2.1}], "heat_capacity_weighted_anharmonic_linewidth_percent_of_frequency": 4.2, "cubic_forces_at_classical_thermal_displacements_percent_of_harmonic": 23, "four_phonon_percent_of_heat_carrying_phonons_scattering": 14, "tunnelling_percent_of_conductivity": 29}, "structure": {"cell": {"a": 7.77, "b": 4.975, "c": 9.344, "beta": 111.35}, "sites": [["Ba", "2e", 0, 0.1721, 0.25], ["V", "4g", 0.3082, 0.2621, 0.6537], ["V", "4g", 0.4315, 0.2489, 0.0495], ["O", "2f", 0.5, 0.4522, 0.25], ["O", "4g", 0.1091, 0.3614, 0.6531], ["O", "4g", 0.2375, 0.0854, 0.0571], ["O", "4g", 0.3321, 0.407, 0.4664], ["O", "4g", 0.418, 0.0805, 0.8545]], "relaxed_in": "r²SCAN+U (U = 1 eV on V)", "starting_structure": "a measured one from the Crystallography Open Database"}, "ground_state": {"method": "r²SCAN+U", "program": "dft", "energy_above_hull_meV_per_atom": 7, "magnetic_order": "antiferromagnetic"}, "notes_on_the_results": {"notes": ["The direction of the lowest principal value lies 4° from the normal to b and c.", "The conductivity would be 17% higher without four-phonon scattering, and unchanged in the relaxation-time approximation.", "Our own correction for the longest sound waves, which phono3py's mesh samples poorly, gives 11% of the conductivity.", "Tunnelling isn't calculated again for the mean values without four-phonon scattering, with one isotope of each element and in grains, but is held at 0.59 W/(m K).", "By the fitted force constants, the lowest optical mode at Γ is 62 cm⁻¹, with 92% of its kinetic energy on Ba; and the lowest mode of the waves that double the cell, at q = (1/2, 0, 1/2), is 41 cm⁻¹, with 45% of its kinetic energy on Ba, 29% on V (16% on V2 and 13% on V1) and 26% on O.", "At 600 K its phonons are strongly damped. Heat then also shifts their frequencies, which is left out, and can change the value by a third or more.", "A separate calculation of its harmonic spectrum, by frozen waves, found no imaginary mode at its own wavevectors.", "The remaining notes are on the crystal's structure and ground state.", "Learned potentials relaxed some other structures of this formula and put them higher, and DFT didn't calculate them, so one may still be lower."]}, "run_times": {"this_property": ["Drawing of randomly displaced supercells: 5 s on 4 vCPUs (Intel Xeon).", "r²SCAN+U single point, 38 runs (spin-polarised): from 1.9 min (168 atoms, 4 k-points) to 13 min (168 atoms, 18 k-points) on 16 vCPUs (AMD EPYC), summing to 3.3 h.", "r²SCAN+U single point, 2 runs (280 atoms, 2×2×2 k-mesh, spin-polarised): 7.7 to 8.6 min each on 32 vCPUs (AMD EPYC).", "PBEsol+U single point, 3 runs (56 atoms, spin-polarised): from 13 s (20 k-points) to 47 s (72 k-points) on 16 vCPUs (AMD EPYC), summing to 74 s.", "PBEsol+U search for the lowest filling of the orbitals (56 atoms, 6 k-points, spin-polarised, light settings): 90 s on 16 vCPUs (AMD EPYC).", "PBEsol+U relaxation (56 atoms, 20 k-points, spin-polarised, 7 steps): 41 s on 16 vCPUs (AMD EPYC).", "PBEsol+U single point with band energies, 2 runs (56 atoms, 72 k-points, spin-polarised): 61 s (bands at 23 k-points) and 1.7 min (bands at 68 k-points) on 16 vCPUs (AMD EPYC).", "PBEsol+U DFPT permittivity and Born charges with their ground state (56 atoms, 40 k-points, 48-point k-mesh for the field's response in a reduced basis, spin-polarised): 24 min on 32 vCPUs (AMD EPYC).", "phono3py and FourPhonon, phonon Boltzmann transport with three-phonon scattering and randomly sampled four-phonon processes, after a fit of force constants to given forces (28 atoms, 225 three-phonon q-points): 14 min on 16 vCPUs (AMD EPYC).", "Together these used 80 vCPU-hours."]}}